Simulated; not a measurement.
{"material": "amorphous MgAl₂O₄", "defect": "Zr in place of Al", "method": "These results are calculated by density functional theory, in the hybrid HSE06 unless a key names another functional. The film is modelled by 6 periodic cells, with no surface, which were chosen from 8 for a low energy and a wide gap. First the learned potential PET-MAD-S 1.6 quenched them from the melt at about 60 K/ps, with springs to keep hot anions from pairing. r²SCAN then aged each by keeping whichever of over 100 local disturbances lowered it, and r²SCAN+rVV10 relaxed it to zero stress. Plain r²SCAN then relaxed its atoms once more. Each site is a random Al atom of a cell. The film only relaxes about the defect, and isn't melted or annealed with it, so an impurity that was there during growth may be bonded otherwise. Our plane-wave PAW DFT code relaxed each charge at fixed volume and spin, first in r²SCAN (500 eV) from distorted starts and from the neighbouring charges' structures, and then in HSE06 (450 eV) from the best of those, at the k-point (¼, ¼, ¼), with Γ too for the band edges. Spin–orbit coupling and zero-point motion are left out. Charged cells have Kumagai and Oba's correction, and vertical levels that of Gake et al., both in our own code, with the film's dielectric constants from perturbation theory in r²SCAN, at Γ in one to three of its cells.", "known_error": "In our tests, mostly on vacancies, H and main-group guests in oxides and nitrides, a site's thermodynamic level in HSE06 moved by 0.05 eV in VASP at the same structures (root mean square), by 0.2 in a cell four times as large, and by 0.2 with 60% more starts, which moved a mean of six sites by 0.1. Most hardly moved, and a few by 1 eV or more. Those starts moved HSE06's vertical levels by 0.4 eV, and formation energies in both HSE06 and r²SCAN by 0.2, apart from two sites in Si₃N₄. Where we compared them, HSE06's gaps of such cells lay from about 1.5 eV under measured ones (SiO₂ and AlN) to about 1 over (Nb₂O₅), so whether a level near an edge is in a real film's gap isn't settled.", "check_against_measurements": "In HSE06, eleven vertical levels in amorphous oxides were 0.9 eV from measured absorption, photoemission and detrapping energies (root mean square), which misses our bar of 0.6, though an absorption also has the attraction that these leave out. The error in a change was 1.2 eV, against 2.1 for predicting none. HSE06's thermodynamic levels in two silicate glasses failed against redox potentials in melts: under 80% of pairs were in order, and changes were worse than predicting none. A melt compensates each charge and these cells don't, and the errors follow the defect's charge, by about 1 eV for each unit.", "definitions": "A level is the Fermi level at which two relaxed charges are equal in energy, whatever barrier lies between them. A vertical level keeps the atoms of its first charge, and has no attraction between electron and hole. Each method's edges are its own highest filled and lowest empty levels of the same cell with nothing added. They can be tail states, and they and the film's own traps can lie on the miscoordinated atoms that a fast quench leaves. U is the level at which a charge gains an electron less that at which it loses one. It is given only at sites where every carrier is on or beside the defect, and the spin on the Zr changes in both steps with no bond between anions made or broken, so its mean needn't be the difference of the mean levels. A carrier counts as spread if under about half of it lies in a sphere of 15 atoms' volume. So small a cell can't hold a shallow, hydrogen-like state. A state with no unpaired electron is spin-restricted. Each method has its own state of each charge, which is the lowest that it found, except that one with a spread carrier has to be 0.7 eV lower to count, and one with a carrier trapped elsewhere 0.5 eV. Charges that weren't tried can be lower, as the film itself can trap further carriers. A bond is any contact within 0.45 Å of the covalent radii's sum that no third atom bridges at over 80°. Formation energies have the Fermi level at the method's own valence edge, and exchange atoms with ω-Zr and fcc Al. They leave out what the glass itself gained, where undoing the defect shows a gain. If the Zr held all the change, its formal valence would be the charge plus 3. An atom's spin or share is that in its Voronoi cell.", "charges_tried": ["+1", "0", "−1"], "site": "2 of 6", "place_angstrom": [5.95, 8.76, 10.22], "bonds_of_the_Al_that_was_there_in_r2scan": "O at 1.74, O at 1.74, O at 1.75, O at 1.76 Å", "the_host_cells_atoms_by_number_of_bonds_in_r2scan": {"Al": {"4": 19, "5": 10, "6": 1}, "Mg": {"4": 4, "5": 9, "6": 2}, "O": {"3": 37, "4": 21, "5": 2}}, "structure_before_relaxing_made_from_the_r2scan_host": {"lattice_angstrom": [[10.56, -0.087, -0.079], [-0.087, 10.398, -0.064], [-0.079, -0.064, 10.537]], "positions_angstrom": {"Al1": [5.94, 4.64, 3.95], "Al2": [5.32, 10.09, 2.38], "Al3": [1.57, 4.06, 5.1], "Al4": [8.89, 0.0, 6.68], "Al5": [9.71, 3.0, 6.85], "Al6": [7.87, 10.24, 4.1], "Al7": [3.29, 1.62, 6.0], "Al8": [7.21, 6.09, 9.44], "Al9": [3.18, 3.06, 10.16], "Al10": [3.85, 9.22, 8.39], "Al11": [7.29, 5.31, 6.71], "Al12": [7.19, 7.39, 4.43], "Al13": [5.62, 9.8, 5.71], "Al14": [7.66, 0.69, 9.35], "Al15": [1.58, 4.3, 8.34], "Al16": [3.23, 5.03, 2.87], "Al17": [1.91, 7.24, 1.39], "Al18": [8.94, 4.17, 0.92], "Al19": [9.5, 0.74, 1.58], "Al20": [7.02, 2.3, 2.41], "Al21": [2.99, 9.63, 4.07], "Al22": [2.11, 7.1, 7.51], "Al23": [0.29, 9.25, 0.01], "Al24": [0.28, 5.65, 2.69], "Al25": [8.62, 8.23, 8.34], "Al26": [1.85, 6.88, 4.58], "Al27": [1.07, 2.92, 1.7], "Al28": [1.96, 0.83, 8.61], "Al29": [5.17, 1.2, 8.77], "Mg30": [10.23, 6.02, 9.62], "Mg31": [6.69, 2.31, 6.57], "Mg32": [3.83, 2.1, 2.9], "Mg33": [4.25, 4.38, 7.03], "Mg34": [10.3, 2.08, 9.4], "Mg35": [4.41, 6.1, 9.24], "Mg36": [8.94, 4.28, 4.41], "Mg37": [4.57, 6.79, 5.51], "Mg38": [6.35, 3.65, 9.91], "Mg39": [0.56, 1.37, 4.51], "Mg40": [9.75, 6.82, 6.17], "Mg41": [5.39, 6.77, 1.65], "Mg42": [0.98, 9.42, 6.35], "Mg43": [2.75, 0.15, 0.73], "Mg44": [10.33, 8.89, 3.32], "O45": [0.87, 0.31, 9.89], "O46": [1.13, 6.06, 8.43], "O47": [6.85, 2.01, 8.51], "O48": [5.71, 8.7, 1.39], "O49": [0.41, 5.51, 4.59], "O50": [5.92, 5.77, 0.06], "O51": [4.77, 2.57, 9.85], "O52": [8.52, 5.19, 10.15], "O53": [1.61, 4.31, 2.65], "O54": [6.11, 6.34, 3.42], "O55": [0.61, 6.15, 0.96], "O56": [1.29, 9.89, 4.38], "O57": [5.68, 4.97, 5.69], "O58": [5.03, 10.1, 7.43], "O59": [9.62, 1.39, 7.53], "O60": [6.12, 9.73, 3.87], "O61": [10.45, 3.32, 0.46], "O62": [2.68, 2.33, 1.16], "O63": [8.12, 0.9, 2.69], "O64": [4.63, 2.36, 6.94], "O65": [4.52, 8.06, 9.48], "O66": [2.53, 2.45, 4.56], "O67": [10.39, 3.8, 8.21], "O68": [9.96, 8.0, 9.45], "O69": [9.0, 1.08, -0.07], "O70": [9.61, 8.75, 6.77], "O71": [0.25, 1.66, 2.55], "O72": [1.13, 7.42, 6.07], "O73": [-0.03, 3.13, 5.34], "O74": [9.53, 0.26, 4.97], "O75": [7.96, 9.85, 8.13], "O76": [8.36, 6.48, 7.75], "O77": [3.07, 4.66, 9.46], "O78": [8.13, 3.71, 6.42], "O79": [8.14, 6.05, 5.21], "O80": [3.52, 0.34, 9.36], "O81": [7.22, 0.48, 5.85], "O82": [3.3, 7.98, 4.54], "O83": [6.11, 8.03, 5.73], "O84": [5.53, 1.43, 2.25], "O85": [2.94, 5.44, 4.57], "O86": [2.28, 4.03, 6.73], "O87": [1.94, 0.85, 6.87], "O88": [2.26, 8.82, 7.86], "O89": [4.11, 0.25, 5.17], "O90": [1.86, 2.53, 9.07], "O91": [3.5, 10.23, 2.47], "O92": [10.05, 9.51, 1.48], "O93": [7.49, 3.19, 0.99], "O94": [1.05, 7.36, 3.04], "O95": [9.29, 4.79, 2.52], "O96": [6.24, 5.06, 8.22], "O97": [1.91, 8.72, 0.55], "O98": [3.41, 6.4, 1.8], "O99": [7.15, 3.38, 3.81], "O100": [6.13, 0.09, 10.0], "O101": [7.28, 7.84, 9.6], "O102": [3.73, 6.42, 7.29], "O103": [4.6, 3.99, 2.98], "O104": [8.44, 8.5, 3.86], "Zr105": [5.95, 8.76, 10.22]}}, "gap_in_hse06_ev": 5.35, "gap_in_r2scan_ev": 4.29, "levels": [{"charges": "+1/0", "above_valence_edge_in_hse06_ev": 5.34, "below_conduction_edge_in_hse06_ev": 0.01, "above_valence_edge_in_r2scan_ev": 4.45}, {"charges": "0/−1", "above_valence_edge_in_hse06_ev": 3.77, "below_conduction_edge_in_hse06_ev": 1.58, "above_valence_edge_in_r2scan_ev": 2.93}, {"charges": "+1/−1", "above_valence_edge_in_hse06_ev": 4.55, "below_conduction_edge_in_hse06_ev": 0.8, "above_valence_edge_in_r2scan_ev": 3.69}], "vertical_levels": [{"from_charge": "0", "to_charge": "+1", "above_valence_edge_in_hse06_ev": 3.56, "below_conduction_edge_in_hse06_ev": 1.79}, {"from_charge": "−1", "to_charge": "0", "above_valence_edge_in_hse06_ev": 2.26, "below_conduction_edge_in_hse06_ev": 3.09}], "u_by_charge_in_hse06_ev": {"0": -1.56}, "states_in_hse06": [{"charge": "+1", "unpaired_electrons": 0, "lowest_of_the_charges_tried_at_fermi_levels": "below 4.55 eV", "formation_energy_in_r2scan_ev": -1.83, "correction_included_in_hse06_ev": 0.4, "bonds_of_the_added_Zr": "O at 1.94, O at 1.95, O at 1.95, O at 1.96, O at 2.40 Å", "unpaired_electrons_tried_in_either_method": [0], "starts": {"HSE06": 3, "r²SCAN": 10}, "largest_force_ev_per_angstrom": 0.032, "relaxed_positions_of_atoms_that_moved_over_0.15_angstrom": {"Al2": [5.23, 10.19, 2.48], "Al14": [7.78, 0.71, 9.18], "Al25": [8.83, 8.21, 8.26], "Mg38": [6.56, 3.48, 9.73], "Mg41": [5.29, 6.8, 1.79], "O48": [5.53, 8.75, 1.55], "O50": [5.99, 6.35, 0.04], "O65": [4.45, 8.07, 9.32], "O68": [10.21, 8.0, 9.31], "O77": [3.22, 4.62, 9.34], "O100": [6.23, 0.19, 9.97], "O101": [7.72, 7.81, 9.68], "Zr105": [6.07, 8.66, 10.24]}}, {"charge": "0", "unpaired_electrons": 1, "carriers": "on or beside the defect", "formation_energy_in_r2scan_ev": 2.63, "bonds_of_the_added_Zr": "O at 1.98, O at 2.00, O at 2.02, O at 2.05, O at 2.58 Å", "atoms_with_most_spin": [{"atom": "Zr105", "spin": 0.59}], "other_minima": [{"uncorrected_energy_over_this_in_hse06_ev": -0.39, "unpaired_electrons": 1, "carriers": "some trapped elsewhere in the film"}, {"uncorrected_energy_over_this_in_hse06_ev": 0.1, "unpaired_electrons": 1}], "unpaired_electrons_tried_in_either_method": [1], "starts": {"HSE06": 3, "r²SCAN": 12}, "largest_force_ev_per_angstrom": 0.019, "relaxed_positions_of_atoms_that_moved_over_0.15_angstrom": {"Al2": [5.17, 10.22, 2.47], "Al14": [7.87, 0.71, 9.2], "Al25": [8.76, 8.14, 8.14], "Al29": [5.29, 1.06, 8.96], "Mg33": [4.12, 4.41, 6.71], "Mg38": [6.51, 3.44, 9.69], "Mg40": [9.85, 6.74, 5.98], "Mg41": [5.2, 6.86, 1.79], "O48": [5.26, 8.79, 1.53], "O50": [5.9, 6.17, 0.12], "O60": [6.07, 9.87, 3.89], "O64": [4.64, 2.5, 6.61], "O65": [4.26, 7.88, 9.43], "O70": [9.65, 8.75, 6.61], "O76": [8.69, 6.37, 7.55], "O91": [3.37, 10.43, 2.59], "O96": [6.41, 5.01, 8.32], "O100": [6.41, 0.22, 10.14], "O101": [7.35, 7.68, 9.16]}}, {"charge": "−1", "unpaired_electrons": 0, "carriers": "on or beside the defect", "lowest_of_the_charges_tried_at_fermi_levels": "above 4.55 eV", "formation_energy_in_r2scan_ev": 5.56, "correction_included_in_hse06_ev": -0.17, "bonds_of_the_added_Zr": "O at 1.95, O at 1.97, O at 1.98, O at 2.32, Al at 2.78, O at 2.82 Å", "other_minima": [{"uncorrected_energy_over_this_in_hse06_ev": 1.77, "unpaired_electrons": 0}], "unpaired_electrons_tried_in_either_method": [0, 2], "starts": {"HSE06": 2, "r²SCAN": 18}, "largest_force_ev_per_angstrom": 0.007, "relaxed_positions_of_atoms_that_moved_over_0.15_angstrom": {"Al2": [5.2, 10.28, 2.44], "Al3": [1.45, 3.97, 5.18], "Al5": [9.63, 2.87, 6.86], "Al10": [4.04, 9.06, 8.63], "Al13": [5.52, 9.91, 5.76], "Al14": [7.96, 0.8, 9.06], "Al15": [1.61, 4.16, 8.3], "Al17": [2.33, 7.15, 0.6], "Al22": [2.19, 7.18, 7.85], "Al24": [0.37, 5.81, 2.35], "Al25": [8.9, 8.2, 8.3], "Al26": [1.74, 6.81, 4.71], "Al28": [2.14, 0.52, 8.61], "Al29": [5.28, 1.07, 9.01], "Mg33": [4.08, 4.46, 6.52], "Mg34": [10.56, 1.98, 9.45], "Mg35": [4.41, 5.98, 9.13], "Mg36": [9.07, 4.42, 4.41], "Mg37": [4.53, 6.96, 5.53], "Mg38": [6.56, 3.47, 9.67], "Mg40": [10.09, 6.55, 6.38], "Mg41": [5.3, 6.91, 1.76], "Mg43": [2.68, 0.21, 0.85], "O46": [1.0, 5.89, 8.16], "O48": [5.43, 8.85, 1.46], "O49": [0.37, 5.41, 5.08], "O50": [5.94, 6.52, -0.06], "O55": [0.8, 6.26, 0.72], "O57": [5.76, 5.15, 5.69], "O58": [4.97, 10.27, 7.53], "O59": [9.32, 1.29, 7.65], "O60": [6.02, 9.97, 3.9], "O64": [4.67, 2.57, 6.34], "O65": [3.0, 7.3, 9.56], "O66": [2.38, 2.42, 4.47], "O67": [10.45, 3.56, 8.21], "O68": [10.35, 7.99, 9.29], "O69": [9.12, 1.17, -0.14], "O72": [1.33, 7.51, 6.25], "O73": [-0.12, 2.99, 5.36], "O75": [7.9, 9.66, 8.14], "O80": [3.67, 0.25, 9.64], "O82": [3.22, 7.91, 4.38], "O84": [5.5, 1.59, 2.23], "O86": [2.28, 3.77, 6.72], "O88": [2.39, 9.07, 7.91], "O89": [3.94, 0.13, 5.27], "O90": [1.99, 2.32, 9.05], "O91": [3.43, 10.45, 2.58], "O92": [9.88, 9.48, 1.42], "O94": [0.72, 7.21, 3.31], "O95": [9.42, 4.88, 2.45], "O96": [6.37, 5.06, 8.34], "O97": [1.87, 8.8, 0.94], "O99": [7.22, 3.51, 3.75], "O100": [6.47, 0.29, 10.13], "O101": [7.9, 7.76, 9.78], "O104": [8.3, 8.59, 3.8], "Zr105": [6.28, 8.73, 10.25]}}]}